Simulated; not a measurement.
{"formula": "Mg2Ta2O7", "space_group": "P-1", "property": "Seebeck coefficient against doping and temperature", "of": {"carriers": "holes"}, "method": {"name": "Boltzmann equation at a constant relaxation time, on HSE06's bands with spin–orbit coupling, as our own script fitted them to its levels and r²SCAN's", "program": "The DFT code and BoltzTraP2 26.3.1", "known_error": "In our only tests with gaps over 1 eV in r²SCAN, on three oxides and TiCoSb, whose gaps reach 2.2 eV, it fell short of all 14 measured coefficients, typically by a third."}, "notes": ["BoltzTraP2 interpolated the bands from 388 k-points that symmetry leaves distinct, and misses further points near the edges by about 1 meV.", "Each mass is that of one parabolic band with as many holes and the same conductivity or Seebeck coefficient.", "The values without an axis are for grains of all orientations side by side. In so low a symmetry the axes are the conductivity's principal ones, which are found anew at each doping and temperature.", "While one sign of carrier conducts, the coefficient depends on how the relaxation time changes with energy, and not on its length. The second set of values has scattering in proportion to the density of states, which in doped crystals missed measurements by more, nearly always falling short, and sometimes had the wrong sign.", "Doping only moves the Fermi level in the static crystal's bands, which is crude at 10²¹ per cm³. Phonon drag and polarons are left out, and whether the crystal can be so doped or so heated isn't calculated.", "The remaining notes are on the crystal's structure and ground state.", "In a wide-gap oxide of Ti, V, Nb, Ta, Mo or W, the gap in r²SCAN is typically 0 to 15% below the measured edge of absorption, by our tests."], "caution": "Some of these results are doubtful; see the notes after them.", "values": {"net_doping_per_cm3": [1e+18, 1e+19, 1e+20, 1e+21], "seebeck_coefficient_microvolt_per_K": {"300 K": [696, 498, 302, 125], "600 K": [788, 590, 393, 203], "900 K": [842, 644, 446, 252]}, "seebeck_coefficient_with_scattering_by_density_of_states_microvolt_per_K": {"300 K": [634, 436, 242, 69], "600 K": [724, 526, 328, 138], "900 K": [781, 582, 384, 191]}, "seebeck_coefficient_by_axis_microvolt_per_K": {"best conducting": {"300 K": [690, 492, 296, 116], "600 K": [775, 577, 380, 189], "900 K": [828, 629, 432, 237]}, "second": {"300 K": [696, 498, 302, 125], "600 K": [782, 584, 386, 195], "900 K": [831, 633, 435, 240]}, "third": {"300 K": [722, 524, 330, 162], "600 K": [839, 641, 443, 253], "900 K": [890, 692, 494, 298]}}, "conductivity_over_relaxation_time_1e18_per_ohm_m_s": {"300 K": [0.0096, 0.096, 0.95, 8.2], "600 K": [0.0067, 0.067, 0.66, 6.0], "900 K": [0.0049, 0.049, 0.49, 4.6]}, "conductivity_over_relaxation_time_by_axis_1e18_per_ohm_m_s": {"best conducting": {"300 K": [0.015, 0.15, 1.5, 13], "600 K": [0.01, 0.1, 0.98, 8.7], "900 K": [0.0069, 0.069, 0.68, 6.3]}, "second": {"300 K": [0.0098, 0.098, 0.97, 8.4], "600 K": [0.0067, 0.067, 0.66, 6.0], "900 K": [0.0047, 0.047, 0.47, 4.4]}, "third": {"300 K": [0.0036, 0.035, 0.35, 3.5], "600 K": [0.0034, 0.034, 0.34, 3.4], "900 K": [0.0032, 0.032, 0.32, 3.2]}}, "fermi_level_below_the_valence_band_top_eV": {"300 K": [-0.15, -0.09, -0.02, 0.06], "600 K": [-0.36, -0.24, -0.12, 0.01], "900 K": [-0.6, -0.42, -0.24, -0.05]}, "conductivity_mass_in_electron_masses": {"300 K": [2.9, 2.9, 3.0, 3.4], "600 K": [4.2, 4.2, 4.2, 4.7], "900 K": [5.7, 5.7, 5.8, 6.1]}, "seebeck_mass_in_electron_masses": {"300 K": [4.8, 4.8, 4.8, 4.8], "600 K": [4.9, 4.9, 4.9, 4.9], "900 K": [5.0, 5.0, 5.0, 5.0]}, "highest_power_factor_over_relaxation_time_1e10_W_per_m_K2_s": {"300 K": 13, "600 K": 25, "900 K": 29}, "doping_at_that_power_factor_per_cm3": {"300 K": 6e+20, "600 K": 1e+21, "900 K": 1e+21}, "seebeck_coefficient_at_that_power_factor_microvolt_per_K": {"300 K": 159, "600 K": 203, "900 K": 252}, "gap_of_these_bands_eV": 5.57}, "structure": {"cell": {"a": 5.26, "b": 5.095, "c": 5.429, "alpha": 102.3, "beta": 101.92, "gamma": 92.88}, "sites": [["Mg", "2i", 0.034, 0.3414, 0.252], ["Ta", "2i", 0.4194, 0.2073, 0.8087], ["O", "1f", 0.5, 0, 0.5], ["O", "2i", 0.1254, 0.3201, 0.6163], ["O", "2i", 0.2594, 0.9268, 0.9398], ["O", "2i", 0.3279, 0.4743, 0.1276]], "relaxed_in": "r²SCAN", "starting_structure": "a guess, made by putting other elements into another crystal's structure, and relaxing or resizing it with learned potentials"}, "ground_state": {"method": "r²SCAN", "program": "dft", "energy_above_hull_meV_per_atom": 41, "magnetic_order": "none"}, "notes_on_the_results": {"notes": ["The bands are r²SCAN's, corrected by a fit to HSE06's own levels at 55 k-points. Near the edges the fit misses a point that is left out of it by about 3 meV, on average.", "The bands have a gap of 5.57 eV, against a gap of 4.47 eV in r²SCAN with spin–orbit coupling.", "Within 0.3 eV of their top, the valence bands have maxima at a point near k = (0.03, 0.28, 0.17) (2 valleys), at Γ (one valley, 0.17 eV lower), at a point near k = (0.13, 0.26, 0.28) (2 valleys, 0.20 eV lower) and at a point near k = (0.08, −0.38, 0.22) (2 valleys, 0.23 eV lower). Here k is in the reciprocal axes of the conventional cell. Valleys with a barrier of under 15 meV between them count as one.", "The highest power factor is sought among the dopings of 10¹⁷ to 10²¹ per cm³ that give the coefficient the carriers' own sign, and leave the Fermi level within 0.5 eV of the gap. At 600 and 900 K it is still rising at one of those limits.", "The remaining notes are on the crystal's structure and ground state.", "The crystal's relaxation began in space group P-1 with 22 atoms in the primitive cell, and ended within 0.03 Å of a smaller cell in that group."]}, "run_times": {"this_property": ["r²SCAN+SOC single point with band energies, 5 runs (11 atoms, 75 k-points): from 10 s (bands at 19 k-points) to 23 s (bands at 141 k-points) on 16 vCPUs (AMD EPYC), summing to 90 s.", "Gaussian-process model of a hybrid's correction to the bands, 3 runs: 2 to 3 s each on 4 vCPUs (AMD EPYC), summing to 7 s.", "HSE06+SOC single point with band energies, 2 runs (11 atoms, 36 k-points, light settings): 56 s (bands at 16 k-points) and 61 s (bands at 20 k-points) on 16 vCPUs (AMD EPYC).", "BoltzTraP2, band interpolation and Boltzmann transport (11 atoms, 10 bands, 388 irreducible k-points): 7 s on 4 vCPUs (AMD EPYC).", "BoltzTraP2, band interpolation and search for valleys (11 atoms, 10 bands, 388 irreducible k-points): 3 s on 4 vCPUs (AMD EPYC).", "Together these used 56 vCPU-minutes."]}}